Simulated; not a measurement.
{"formula": "MgTiSiO5", "space_group": "Cc", "property": "second-order optical susceptibility", "method": {"name": "r²SCAN perturbation theory to third order, for the electrons at low frequency with the ions held", "program": "The DFT code, with our own scripts for the figures over directions", "known_error": "In our tests on 17 crystals with gaps over 1.5 eV in r²SCAN, a main entry was typically 15% from the one measured with infrared light and at worst 3 times it, in NaNO₂, and small entries were far rougher."}, "notes": ["The response has local fields but no excitons, and keeps r²SCAN's own gap, which is about 3.5 eV on its k-mesh, though a mesh can miss the band edges.", "d is half of χ⁽²⁾, in Voigt's notation with x along a, y along b and z normal to both. Symmetry, and Kleinman's at low frequency, gives the entries that aren't listed, and all change sign in the inverted crystal.", "A powder's d is Kurtz and Perry's root mean square over orientations, which ignores phase matching. The largest d is a size, without its sign.", "The remaining notes are on the crystal's structure and ground state.", "In a wide-gap oxide of Ti, V, Nb, Ta, Mo or W, the gap in r²SCAN is typically 0 to 15% below the measured edge of absorption, by our tests."], "caution": "The crystal's structure or ground state is in some doubt; see the notes after the results.", "values": {"powder_d_pm_per_V": 5.92, "largest_d_with_pump_and_harmonic_polarised_alike_pm_per_V": 13.2, "light_polarised_for_that_d": "along c", "d_pm_per_V": {"d33": 9.94, "d13": -3.94, "d31": 3.33, "d12": 0.95, "d32": 0.84, "d11": -0.59}, "refractive_indices_for_light_polarised": {"along b": 1.901, "at θ = 71° from z and φ = 0° from x": 1.933, "at θ = 19° from z and φ = 180° from x": 2.083}, "miller_ratio_pm_per_V": 0.244}, "structure": {"cell": {"a": 6.817, "b": 8.139, "c": 7.076, "beta": 115.12}, "sites": [["Mg", "4a", 0, 0.1771, 0], ["Ti", "4a", 0.0668, 0.5108, 0.3018], ["Si", "4a", 0.0835, 0.1583, 0.5641], ["O", "4a", 0.0221, 0.2549, 0.7336], ["O", "4a", 0.0647, 0.4149, 0.0656], ["O", "4a", 0.1728, 0.2883, 0.4447], ["O", "4a", 0.2486, 0.0078, 0.681], ["O", "4a", 0.3795, 0.447, 0.901]], "relaxed_in": "r²SCAN", "starting_structure": "a calculated one from the Alexandria database"}, "ground_state": {"method": "r²SCAN", "program": "dft", "energy_above_hull_meV_per_atom": 62, "magnetic_order": "none"}, "notes_on_the_results": {"notes": ["Miller's ratio is the powder's d over the cube of the mean linear susceptibility. The run bounds its own numerical error at 0.01 pm/V in an entry of d.", "The remaining notes are on the crystal's structure and ground state.", "The crystal's relaxation moved far from the starting structure."]}, "run_times": {"this_property": ["r²SCAN DFPT Raman tensors and χ⁽²⁾ with their ground state (16 atoms, 3×3×3 k-mesh, 100-point k-mesh for the density and further k-points of its own for the field's response): 2.3 min on 16 vCPUs (Intel Xeon)."]}}